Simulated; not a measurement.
{"formula": "RbBiTe2", "space_group": "R-3m", "property": "spin–orbit splittings at the band edges", "method": {"name": "r²SCAN with spin–orbit coupling", "program": "dft", "known_error": "In our tests on 11 semiconductors with no atom heavier than tellurium, r²SCAN's split-off energies were typically 5% under the measured ones (in Carrier and Wei, arXiv:cond-mat/0403409), while its gaps are usually too narrow, and its spin splittings have had only one test against measurement (Sakano et al., arXiv:1205.3005)."}, "notes": ["The bands, and so the gap, were made self-consistent with spin–orbit coupling, with no atom moved.", "The crystal has an inversion, which with time reversal keeps every level twofold, so no band's spins are split.", "Coordinates of k are in the reciprocal axes of the conventional cell.", "The remaining notes are on the crystal's structure and ground state.", "Without spin–orbit coupling, the gap in r²SCAN+rVV10 of a compound of Pb, Bi or Po can be far wider than the real one, as it is in PbTe and Bi₂Te₃.", "With spin–orbit coupling a gap in r²SCAN+rVV10 is usually too narrow, so it needn't be nearer the real one than the gap without."], "structure": {"cell": {"a": 4.558, "c": 25.507}, "sites": [["Rb", "3a", 0, 0, 0], ["Bi", "3b", 0, 0, 0.5], ["Te", "6c", 0, 0, 0.2352]], "relaxed_in": "r²SCAN+rVV10", "starting_structure": "a calculated one, made by putting other elements into a structure from the Materials Project or the Crystallography Open Database and relaxing it with the learned potential PET-OMat"}, "values": {"r²SCAN_gap_without_the_coupling_eV": 1.41, "r²SCAN_gap_with_the_coupling_eV": 0.68, "valence_top_at": "near k = (0, 0.17, 0.53)", "conduction_bottom_at": "zone-boundary point k = (0, 0, 1.5)", "valence_spin_splitting_meV": 0, "valence_spin_splitting_coefficient_α_eV_Å": 0, "conduction_spin_splitting_meV": 0, "conduction_spin_splitting_coefficient_α_eV_Å": 0}, "ground_state": {"method": "r²SCAN+rVV10", "program": "dft", "energy_above_hull_meV_per_atom": 0, "magnetic_order": "none"}, "notes_on_the_results": {"notes": ["Without the coupling, the conduction edge at the zone-boundary point k = (0, 0, 1.5) has three levels within 814 meV. With it, the second pair of levels there lies 1.40 eV higher than the first, and the third 1.95 eV higher. The closest fit to one threefold level has a split-off energy of 1.52 eV. That doesn't count as a value, since levels so far apart may be unrelated, and fit by chance.", "Without the coupling, the valence edge isn't a threefold level that lies clear of the other bands, so it gets no split-off energy."]}, "run_times": {"this_property": ["r²SCAN single point, 2 runs (4 atoms): 3 s (64 k-points) and 9 s (256 k-points) on 4 vCPUs.", "r²SCAN single point with band energies, 5 runs (4 atoms, 64 k-points): from 3 s (bands at 19 k-points) to 9 s (bands at 26 k-points) on 4 vCPUs, summing to 30 s.", "r²SCAN+SOC single point with band energies (4 atoms, 64 k-points, with a search for the band edges over many further k-points): 6 s on 16 vCPUs (Intel Xeon).", "Together these used 4.4 vCPU-minutes."]}}